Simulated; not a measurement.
{"formula": "Eu(NH3)2Cl2", "space_group": "C2/m", "property": "electric field gradients and quadrupole couplings", "method": {"name": "r²SCAN+rVV10", "program": "dft", "known_error": "In our tests on 74 crystals, none a known magnet or with a U, 83 quadrupole couplings lay typically 10% from the measured ones, but small ones can be far off, and in four salts with nearly degenerate d orbitals Fe's Mössbauer splittings were mostly 1.6 to 3 times too large."}, "notes": ["The gradients are for atoms at rest. Vzz is the tensor's principal value of largest size. A coupling is the size of eQVzz/h, for the isotope's tabulated quadrupole moment Q (Stone, IAEA, INDC(NDS)-0833, 2021). A site's number counts its element's sites in the structure's order.", "Spin–orbit coupling is left out, which can move the gradients at and beside Eu. In our tests it moved some heavy elements' by next to nothing, and Bi's in Bi₂Se₃ by over half.", "We haven't compared a gradient at Eu with measurement, so the known error doesn't cover it.", "The gradients are those of the magnetic state, whose order, uneven filling of the orbitals or slight distortion can give a site a gradient or an asymmetry that the structure's symmetry forbids. Where it makes a site's atoms differ, the largest is given. An NQR line leaves out the hyperfine field of that order, which would split it.", "Our tests had no ²H, and no ¹⁴N in a molecule. Where water or a CH₃, NH₃ or NH₄ group turns, a measured coupling is an average, and can be far smaller.", "The remaining notes are on the crystal's structure and ground state.", "r²SCAN can make the volume of a compound of divalent Eu 5% too small.", "r²SCAN puts europium's filled 4f states too high, so the real gap may be much wider than r²SCAN's.", "r²SCAN+rVV10 can choose the wrong magnetic order, or give one to a crystal that really has none."], "caution": "The crystal's structure or ground state is in some doubt; see the notes after the results.", "structure": {"cell": {"a": 12.987, "b": 4.271, "c": 5.964, "beta": 94.34}, "sites": [["Eu", "2a", 0, 0, 0], ["N", "4i", 0.1394, 0, 0.3446], ["H", "4i", 0.2119, 0, 0.2899], ["H", "8j", 0.135, 0.1886, 0.448], ["Cl", "4i", 0.3924, 0, 0.2002]], "relaxed_in": "r²SCAN+rVV10", "starting_structure": "a guess, made by putting other elements into another crystal's structure, and relaxing or resizing it with learned potentials"}, "values": {"sites": {"Eu": {"Vzz_1e21_V_per_m2": -13.1, "asymmetry": 0.55, "isotope": "151Eu", "quadrupole_coupling_size_MHz": 287, "highest_NQR_line_MHz": 81.7}, "N": {"Vzz_1e21_V_per_m2": -7.11, "asymmetry": 0.04, "isotope": "14N", "quadrupole_coupling_size_MHz": 3.51, "highest_NQR_line_MHz": 2.67}, "H1": {"Vzz_1e21_V_per_m2": 3.44, "asymmetry": 0.1, "isotope": "2H", "quadrupole_coupling_size_MHz": 0.238, "highest_NQR_line_MHz": 0.185}, "H2": {"Vzz_1e21_V_per_m2": 3.53, "asymmetry": 0.11, "isotope": "2H", "quadrupole_coupling_size_MHz": 0.244, "highest_NQR_line_MHz": 0.189}, "Cl": {"Vzz_1e21_V_per_m2": -1.78, "asymmetry": 0.27, "Vzz_axis": "at 57° to the line to its nearest atom, an H", "isotope": "35Cl", "quadrupole_coupling_size_MHz": 3.51, "highest_NQR_line_MHz": 1.78}}}, "ground_state": {"method": "r²SCAN+rVV10", "program": "dft", "energy_above_hull_meV_per_atom": 0, "magnetic_order": "ferromagnetic", "kind_of_order_is_decided_in_this_method": false}, "notes_on_the_results": {"notes": ["By Löwdin's projections, Cl's p orbital along the axis of Vzz holds 1.88 electrons, and the two across it 1.83 each on average. These counts move charge from anions to cations, so they compare only between sites with like neighbours, and to about 0.03 electron. In our tests an imbalance of under 0.2 electron followed the gradient poorly.", "The remaining notes are on the crystal's structure and ground state.", "The crystal's relaxation began in space group P-1 with 11 atoms in the primitive cell, and ended within 0.03 Å of the higher symmetry of space group C2/m.", "The magnetic order is undecided, since the lowest states are too close to rank with confidence.", "The gap depends on the order: in r²SCAN+rVV10 and on the same k-points, another state, with opposed spins and no net moment, has a gap that is 0.07 eV wider."]}, "run_times": {"this_property": ["r²SCAN+rVV10 single point with electric field gradients (11 atoms, 288 k-points, spin-polarised): 36 s on 16 vCPUs (Intel Xeon).", "r²SCAN+rVV10 single point (11 atoms, 288 k-points, spin-polarised): 32 s on 16 vCPUs (Intel Xeon).", "Together these used 18 vCPU-minutes."]}}